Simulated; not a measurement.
{"formula": "Co3NiAs4", "space_group": "Pm", "property": "magnetocrystalline anisotropy and orbital moments", "method": {"name": "r²SCAN with spin–orbit coupling, in the projected form, by second variation, summed by tetrahedra, without the spins' canting", "program": "dft", "known_error": "On 20 ferromagnetic metals in our tests, given their measured structures and orders, it had the measured easy direction for 16 and the anisotropy constant within a factor of two for 10, but another order can reverse its sign. r²SCAN has no unique form for spins that can tilt. On 60 random magnets with small cells, in the DFT code but with smearing, older PAW data and coarser k-meshes, the spin–orbit part in its multicollinear form, which we trust less, differed from the projected form's by a median of 21%, and had the other sign for 6."}, "notes": ["The anisotropy field is 2K/M, the magnetic hardness is √(K/μ₀M²), and the bound on the energy product is for a coercivity as large as that field.", "The anisotropy is for 0 K, and includes the dipolar energy. We haven't tested the orbital moments against measurements.", "An element's sites are numbered as they come in the structure.", "The remaining notes are on the crystal's structure and ground state.", "r²SCAN puts the magnetic metals Cr, Fe and Co too low in energy beside many of their compounds, so one that has been made can seem unstable, most of all where that element is among its competing phases.", "r²SCAN can give a metal moments that are too large, or that the real one lacks, and can choose the wrong order."], "caution": "The crystal's structure or ground state is in some doubt; see the notes after the results.", "structure": {"cell": {"a": 5.153, "b": 3.519, "c": 5.966, "beta": 90.16}, "sites": [["Co", "1a", 0, 0, 0], ["Co", "1a", 0.4999, 0, 0.9277], ["Co", "1b", -0.001, 0.5, 0.4211], ["Ni", "1b", 0.4965, 0.5, 0.498], ["As", "1a", 0.2039, 0, 0.6284], ["As", "1a", 0.7124, 0, 0.2938], ["As", "1b", 0.2856, 0.5, 0.1218], ["As", "1b", 0.7917, 0.5, 0.798]], "relaxed_in": "r²SCAN", "starting_structure": "a guess, made by putting other elements into another crystal's structure, and relaxing or resizing it with learned potentials"}, "values": {"anisotropy_constant_MJ_per_m3": 0.12, "anisotropy_energy_meV_per_magnetic_atom": 0.026, "easy_axis": "[1 0 0.14]", "hard_axis": "b", "direction_is_clear_of_the_k_point_error": true, "anisotropy_field_T": 1.4, "magnetic_hardness_parameter": 1.81, "bound_on_the_energy_product_kJ_per_m3": 9, "spin_magnetisation_T": 0.21, "orbital_moments_μB": {"spins along [1 0 0.14]": {"Co1": 0.023, "Co2": 0.03, "Co3": 0.022, "Ni": 0.002}, "spins along [−0.19 0 1]": {"Co1": 0.017, "Co2": 0.021, "Co3": 0.026, "Ni": 0.001}}}, "ground_state": {"method": "r²SCAN", "program": "dft", "energy_above_hull_meV_per_atom": 37, "magnetic_order": "ferromagnetic", "kind_of_order_is_decided_in_this_method": false}, "notes_on_the_results": {"notes": ["Spin–orbit coupling is added to the collinear state by second variation. In r²SCAN the spin moments within atomic spheres are Co1 0.61, Co2 0.67, Co3 0.68, Ni 0.10 μB.", "The easiest direction is [1 0 0.14]. Spins along [−0.19 0 1] cost 0.0264 meV per magnetic atom more, and along b, the hardest, 0.0358. The barrier between the first two is K = 0.117 MJ/m³, to within about 0.023 from the k-points and how they are summed.", "In meV per magnetic atom, the energy along [−0.19 0 1] less that along [1 0 0.14] is made of +0.0316 from spin–orbit coupling in second variation with smearing, −0.0063 from removing the smearing and +0.0010 from the dipolar fields between the atoms (without a sample's shape). Half the change in each element's spin–orbit energy is Co +0.0178, Ni +0.0080, As +0.0063. That splits what two elements cause together equally between them, and would add up to the first part if second order were exact.", "Orbital moments are means over a site's atoms, projected on orthogonalised (Löwdin) atomic orbitals, in second variation, and positive where parallel to the atom's spin.", "The dipolar part is summed over the spin density of the run without spin–orbit coupling. It leaves out each atom's field on itself, taking an atom to be all the points that lie nearest to it.", "In its projected form, r²SCAN sees the spin density only along the direction that is being tested, so a tilt of the spins away from that direction has no exchange field. Symmetry lets the spins cant when they lie along some of these directions. The projected form leaves out the energy of that canting, which can exceed the whole anisotropy, and reverse its sign.", "The finest k-mesh has 9,720 points. The directions' energies are summed on it by tetrahedra, which have no smearing but converge more slowly with the k-mesh. The density, the spin and orbital moments and the elements' shares have a Gaussian smearing of 0.1 eV. The PAW data and the cutoff, of 561 eV, are the defaults of the DFT code.", "The remaining notes are on the crystal's structure and ground state.", "The magnetic order is undecided, since the lowest states are too close to rank with confidence."]}, "run_times": {"this_property": ["r²SCAN single point (8 atoms, 360 k-points, spin-polarised): 35 s on 8 vCPUs (Intel Xeon).", "NumPy and SciPy, dipolar sum over the spin density: 2 s on 8 vCPUs (Intel Xeon).", "r²SCAN single point with force-theorem magnetic anisotropy, continued from the converged state, 2 runs (8 atoms, 360 k-points, spin-polarised): 5.3 min (2,880-point k-mesh for the non-self-consistent bands) and 15 min (9,720-point k-mesh for the non-self-consistent bands) on 8 vCPUs (Intel Xeon).", "Together these used 2.8 vCPU-hours."]}}